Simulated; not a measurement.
{"property": "energy of a planar fault", "host": "BN", "host_structure": "wurtzite", "fault": "inversion domain boundary of the type IDB* on (1 1 -2 0)", "series": ["The inversion domain boundary of the type IDB* on (1 1 -2 0) in wurtzite crystals", "Planar faults in wurtzite BN"], "definition": "The energy is the excess over the perfect crystal, for each unit of the fault's area. The two elements change places across the boundary, and one side is shifted by c/2, so that as built no like atoms bond.", "method": "r²SCAN, with plane waves and PAW, in a periodic cell of 184 atoms with no vacuum, and two boundaries in its 59 Å. The learned potential PET-MAD relaxed 4 shaken starts, and 4 in cells doubled in the plane. r²SCAN relaxed the ideal structure, the potential's lowest and a shake of the best, with the atoms and the cell's third vector free. No atom was added or removed. The plane waves faded out smoothly about a cutoff of 510 eV, with Gaussian smearing of 0.01 eV, and energies are taken to zero width. It was relaxed on 7×6×1 k-points, and its energy is on 11×11×1. The DFT code's search for lower electronic states ran on each final structure, and included magnetic ones. HSE06, PBEsol and LDA repeated it as single points on r²SCAN's structures, at 480, 480 and 480 eV. The structures were scaled by 0.999 for PBEsol and 0.992 for LDA, which brings the pure host to that functional's own volume. HSE06 took the coarser mesh, and its energies add r²SCAN's change from that to the finer one. TASK gave band edges alone. There is no spin–orbit coupling, and no vibration or temperature. Neighbours are listed out to 1.90 Å, or to 1.22 times the nearest one's distance if that is more.", "known_errors": "Boundaries of this sort haven't been checked against measurements. Cells half as long again moved 14 faults' energies by 1.2 mJ/m² (0.5%) on average, and at most by 9 (2.5%). A search with about three times the starts changed none of 19 boundaries drawn at random.", "fault_energy_mJ_per_m2": {"r2SCAN": 926, "HSE06": 901, "PBEsol": 941, "LDA": 999}, "agreement": "The methods agree on the sign. They span 98, or 10% of their mean size.", "band_edges": {"about": "These are one-electron levels of the repeated cell, with no exciton. Each shift is from the perfect crystal's edge, aligned by the atoms' potentials midway between faults, and a narrowing over the gap means that the bands overlap. r²SCAN looked for the edges at the crystal's valleys and along lines of the plane's zone, and the other functionals took its best k-points, which are in the cell's first two reciprocal vectors. A share is a level's within 4 Å of a fault's middle, where 26% of the atoms lie. A level that the fault binds weakly or repels depends on the faults' spacing. A shift away from the gap comes from the repetition, and a lone fault has none. Against 12 measured falls of an exciton's energy at stacking faults, HSE06's narrowing had a median error of 23% (0.03 eV). It was within 15% for six of seven faults in 4H-SiC and 78% too large for the (4,1) fault, and 31 to 52% too small in GaN, ZnO and GaAs. Other boundaries' levels weren't checked. Cells half as long again moved five narrowings by 0.02 eV (14%) on average, and more than doubled 3C-SiC's, which is polar.", "HSE06": {"perfect_gap_eV": 6.521, "narrowing_eV": 0.031, "last_filled_level": {"shift_eV": -0.004, "share_near_a_fault": 0.3, "k_in_the_plane": [0.0, 0.0]}, "first_empty_level": {"shift_eV": -0.034, "share_near_a_fault": 0.4, "k_in_the_plane": [0.0, 0.0]}}, "r2SCAN": {"perfect_gap_eV": 5.735, "narrowing_eV": 0.036, "last_filled_level": {"shift_eV": -0.004, "share_near_a_fault": 0.3, "k_in_the_plane": [0.0, 0.0]}, "first_empty_level": {"shift_eV": -0.04, "share_near_a_fault": 0.41, "k_in_the_plane": [0.0, 0.0]}}, "TASK": {"perfect_gap_eV": 6.301, "narrowing_eV": 0.023, "last_filled_level": {"shift_eV": -0.009, "share_near_a_fault": 0.28, "k_in_the_plane": [0.0, 0.0]}, "first_empty_level": {"shift_eV": -0.032, "share_near_a_fault": 0.38, "k_in_the_plane": [0.0, 0.0]}}, "agreement_on_the_narrowing": "The methods agree on the sign. They span 0.013, or 43% of their mean size."}, "at_the_fault_r2SCAN": {"energy_for_each_cell_of_the_plane_meV": 1071.9, "area_of_that_cell_ang2": 18.54, "on_the_coarser_mesh_mJ_per_m2": 926, "expansion_along_the_normal_ang": 0.026, "nearest_inequivalent_atoms": [{"element": "B", "height_ang": -4.47, "neighbours_ang": "3 N at 1.560, 1 N at 1.576", "bader_charge_e": 2.26}, {"element": "N", "height_ang": -4.46, "neighbours_ang": "3 B at 1.561, 1 B at 1.576", "bader_charge_e": -2.26}, {"element": "B", "height_ang": -3.19, "neighbours_ang": "2 N at 1.560, 1 N at 1.568, 1 N at 1.577", "bader_charge_e": 2.26}, {"element": "N", "height_ang": -3.19, "neighbours_ang": "2 B at 1.560, 1 B at 1.567, 1 B at 1.577", "bader_charge_e": -2.26}, {"element": "B", "height_ang": -1.92, "neighbours_ang": "1 N at 1.546, 1 N at 1.556, 2 N at 1.569", "bader_charge_e": 2.27}, {"element": "N", "height_ang": -1.92, "neighbours_ang": "1 B at 1.550, 1 B at 1.556, 2 B at 1.569", "bader_charge_e": -2.27}, {"element": "B", "height_ang": -0.68, "neighbours_ang": "1 N at 1.527, 1 N at 1.550, 1 N at 1.564, 1 N at 1.570", "bader_charge_e": 2.28}, {"element": "N", "height_ang": -0.68, "neighbours_ang": "1 B at 1.527, 1 B at 1.546, 1 B at 1.564, 1 B at 1.570", "bader_charge_e": -2.28}]}, "starts_on_the_coarser_mesh_r2SCAN": [{"start": "the ideal structure", "atoms": 184, "energy_mJ_per_m2": 926, "sideways_move_from_the_ideal_ang": 0.14, "ended": "as the one given"}, {"start": "the potential's lowest", "atoms": 184, "energy_mJ_per_m2": 926, "sideways_move_from_the_ideal_ang": 0.14}, {"start": "a shake of the best", "atoms": 184, "energy_mJ_per_m2": 926, "sideways_move_from_the_ideal_ang": 0.14}], "perfect_crystal_r2SCAN": {"space_group": "P6_3mc (186)", "unstrained_cell_to_which_the_indices_refer": {"a_ang": 2.544, "b_ang": 2.544, "c_ang": 4.208, "alpha": 90.0, "beta": 90.0, "gamma": 120.0}, "bulk_modulus_at_fixed_shape_and_sites_GPa": 391, "unstrained_gap_eV": 5.74, "atoms": [{"element": "B", "neighbours_ang": "3 N at 1.561, 1 N at 1.576", "bader_charge_e": 2.26}, {"element": "N", "neighbours_ang": "3 B at 1.561, 1 B at 1.576", "bader_charge_e": -2.26}]}, "structure_r2SCAN": {"space_group": "Pnma (62)", "cell_ang": [[4.208, 0.0, 0.0], [0.0, 4.406, 0.0], [0.0, 0.0, 58.562]], "atoms_ang": ["B 4.132 0.734 0.609", "B 2.028 3.672 0.609", "N 2.556 0.734 0.609", "N 0.452 3.672 0.609", "B 4.132 2.937 1.881", "B 2.028 1.469 1.881", "N 2.556 2.937 1.881", "N 0.452 1.469 1.881", "B 4.132 0.734 3.153", "B 2.028 3.672 3.153", "N 2.556 0.734 3.153", "N 0.452 3.672 3.153", "B 4.132 2.937 4.425", "B 2.028 1.469 4.425", "N 2.556 2.937 4.425", "N 0.452 1.469 4.425", "B 4.132 0.734 5.697", "B 2.028 3.672 5.697", "N 2.556 0.734 5.697", "N 0.452 3.672 5.697", "B 4.132 2.937 6.969", "B 2.028 1.469 6.969", "N 2.556 2.937 6.969", "N 0.452 1.469 6.969", "B 4.132 0.734 8.241", "B 2.028 3.672 8.241", "N 2.556 0.734 8.240", "N 0.452 3.672 8.240", "B 4.132 2.938 9.513", "B 2.028 1.468 9.513", "N 2.556 2.937 9.513", "N 0.452 1.469 9.513", "B 4.132 0.735 10.784", "B 2.028 3.672 10.784", "N 2.555 0.735 10.784", "N 0.451 3.672 10.784", "B 4.131 2.935 12.061", "B 2.027 1.471 12.061", "N 2.560 2.933 12.060", "N 0.456 1.473 12.060", "B 4.128 0.711 13.298", "B 2.024 3.695 13.298", "N 2.564 0.717 13.299", "N 0.460 3.689 13.299", "N 2.161 2.920 14.657", "N 4.265 1.486 14.657", "B 0.597 2.915 14.657", "B 2.701 1.492 14.657", "N 2.165 0.730 15.896", "N 4.269 3.676 15.896", "B 0.595 0.732 15.894", "B 2.699 3.674 15.894", "N 2.170 2.938 17.172", "N 4.274 1.468 17.172", "B 0.593 2.938 17.172", "B 2.697 1.469 17.172", "N 2.169 0.734 18.443", "N 4.273 3.672 18.443", "B 0.593 0.735 18.443", "B 2.697 3.671 18.443", "N 2.170 2.937 19.715", "N 4.274 1.469 19.715", "B 0.593 2.937 19.715", "B 2.697 1.469 19.715", "N 2.170 0.734 20.987", "N 4.274 3.672 20.987", "B 0.593 0.734 20.987", "B 2.697 3.672 20.987", "N 2.170 2.937 22.259", "N 4.274 1.469 22.259", "B 0.593 2.937 22.259", "B 2.697 1.469 22.259", "N 2.170 0.734 23.530", "N 4.274 3.672 23.530", "B 0.593 0.734 23.531", "B 2.697 3.672 23.531", "N 2.170 2.937 24.802", "N 4.274 1.469 24.802", "B 0.593 2.937 24.802", "B 2.697 1.469 24.802", "N 2.170 0.734 26.074", "N 4.274 3.672 26.074", "B 0.593 0.734 26.074", "B 2.697 3.672 26.074", "N 2.170 2.937 27.346", "N 4.274 1.469 27.346", "B 0.593 2.937 27.346", "B 2.697 1.469 27.346", "N 2.170 0.734 28.618", "N 4.274 3.672 28.618", "B 0.593 0.734 28.618", "B 2.697 3.672 28.618", "N 2.170 2.937 29.890", "N 4.274 1.469 29.890", "B 0.593 2.937 29.890", "B 2.697 1.469 29.890", "N 2.170 0.734 31.162", "N 4.274 3.672 31.162", "B 0.593 0.734 31.162", "B 2.697 3.672 31.162", "N 2.170 2.937 32.434", "N 4.274 1.469 32.434", "B 0.593 2.937 32.434", "B 2.697 1.469 32.434", "N 2.170 0.734 33.706", "N 4.274 3.672 33.706", "B 0.593 0.734 33.706", "B 2.697 3.672 33.706", "N 2.170 2.937 34.978", "N 4.274 1.469 34.978", "B 0.593 2.937 34.978", "B 2.697 1.469 34.978", "N 2.170 0.734 36.250", "N 4.274 3.672 36.250", "B 0.593 0.734 36.250", "B 2.697 3.672 36.250", "N 2.170 2.937 37.522", "N 4.274 1.469 37.522", "B 0.593 2.937 37.522", "B 2.697 1.469 37.522", "N 2.169 0.734 38.794", "N 4.273 3.672 38.794", "B 0.593 0.735 38.794", "B 2.697 3.671 38.794", "N 2.170 2.938 40.065", "N 4.274 1.468 40.065", "B 0.593 2.938 40.065", "B 2.697 1.469 40.065", "N 2.165 0.730 41.341", "N 4.269 3.676 41.341", "B 0.595 0.732 41.342", "B 2.699 3.674 41.342", "N 2.161 2.920 42.580", "N 4.265 1.486 42.580", "B 0.597 2.915 42.579", "B 2.701 1.492 42.579", "B 4.128 0.711 43.938", "B 2.024 3.695 43.938", "N 2.564 0.717 43.938", "N 0.460 3.689 43.938", "B 4.131 2.935 45.175", "B 2.027 1.471 45.175", "N 2.560 2.933 45.177", "N 0.456 1.473 45.177", "B 4.132 0.735 46.453", "B 2.028 3.672 46.453", "N 2.555 0.735 46.453", "N 0.451 3.672 46.453", "B 4.132 2.938 47.724", "B 2.028 1.468 47.724", "N 2.556 2.937 47.724", "N 0.452 1.469 47.724", "B 4.132 0.734 48.996", "B 2.028 3.672 48.996", "N 2.556 0.734 48.996", "N 0.452 3.672 48.996", "B 4.132 2.937 50.268", "B 2.028 1.469 50.268", "N 2.556 2.937 50.268", "N 0.452 1.469 50.268", "B 4.132 0.734 51.540", "B 2.028 3.672 51.540", "N 2.556 0.734 51.540", "N 0.452 3.672 51.540", "B 4.132 2.937 52.812", "B 2.028 1.469 52.812", "N 2.556 2.937 52.812", "N 0.452 1.469 52.812", "B 4.132 0.734 54.084", "B 2.028 3.672 54.084", "N 2.556 0.734 54.084", "N 0.452 3.672 54.084", "B 4.132 2.937 55.356", "B 2.028 1.469 55.356", "N 2.556 2.937 55.356", "N 0.452 1.469 55.356", "B 4.132 0.734 56.627", "B 2.028 3.672 56.627", "N 2.556 0.734 56.627", "N 0.452 3.672 56.627", "B 4.132 2.938 57.899", "B 2.028 1.469 57.899", "N 2.556 2.937 57.899", "N 0.452 1.469 57.899"]}, "run_times": ["r²SCAN relaxation of the perfect crystal, in the DFT code (4 atoms): 9 s on 8 vCPUs (AMD EPYC).", "a search of a boundary's structures on the learned potential PET-MAD (184 atoms): 223 s on 16 vCPUs (AMD EPYC).", "r²SCAN relaxation of a fault, with single points of it and of the perfect crystal, in the DFT code, in which at least one calculation stopped for want of memory (184 atoms): 10,475 s on 16 vCPUs (Intel Xeon).", "HSE06 single points on r²SCAN's structures, in the DFT code (184 atoms): 1,634 s on 32 vCPUs (AMD EPYC).", "PBEsol search for the perfect crystal's volume, in the DFT code (4 atoms): 8 s on 8 vCPUs (Intel Xeon).", "PBEsol single points on r²SCAN's structures, in the DFT code (184 atoms): 172 s on 32 vCPUs (Intel Xeon).", "PBEsol single points on r²SCAN's structures, in the DFT code (184 atoms): 495 s on 16 vCPUs (Intel Xeon).", "LDA search for the perfect crystal's volume, in the DFT code (4 atoms): 10 s on 8 vCPUs (Intel Xeon).", "LDA single points on r²SCAN's structures, in the DFT code (184 atoms): 78 s on 32 vCPUs (Intel Xeon).", "LDA single points on r²SCAN's structures, in the DFT code (184 atoms): 515 s on 16 vCPUs (Intel Xeon).", "TASK single points on r²SCAN's structures, in the DFT code (184 atoms): 168 s on 32 vCPUs (AMD EPYC 9755).", "TASK single points on r²SCAN's structures, in the DFT code (184 atoms): 537 s on 16 vCPUs (Intel Xeon)."]}